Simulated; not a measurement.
{"formula": "K2LiPbBr5", "space_group": "Cmc2_1", "property": "Bader charges", "method": {"name": "r²SCAN+rVV10, with Bader's analysis of the density", "program": "our DFT code", "known_error": "In our tests on over 100 crystals, our DFT code's and VASP's mean charges of an element differed by 0.01 e in the median, and by about 0.3 e at most, in perchlorates, where our DFT code's match a calculation with all the electrons."}, "notes": ["Sites are numbered by element in the order of the structure's list, and are given only where an element's atoms differ by 0.05 e or more.", "A Bader charge is not an oxidation state: in a salt it's usually smaller, and in an alloy it also counts how the atoms share the space.", "Our own script averages the atoms' charges, and gives any maximum of the density on a bond between two like atoms of a non-metal or metalloid to those atoms.", "The values leave out spin–orbit coupling.", "The remaining notes are on the crystal's structure and ground state.", "Without spin–orbit coupling, the gap in r²SCAN+rVV10 of a halide of Tl or Pb is typically about 10% too narrow.", "With spin–orbit coupling a gap in r²SCAN+rVV10 is usually too narrow, so it needn't be nearer the real one than the gap without."], "caution": "The crystal's structure or ground state is in some doubt; see the notes after the results.", "structure": {"cell": {"a": 4.42, "b": 18.663, "c": 13.579}, "sites": [["K", "4a", 0, 0.1043, 0], ["K", "4a", 0, 0.1249, 0.3528], ["Li", "4a", 0, 0.4546, 0.2566], ["Pb", "4a", 0, 0.1994, 0.6556], ["Br", "4a", 0, 0.0351, 0.6681], ["Br", "4a", 0, 0.2873, 1.0034], ["Br", "4a", 0, 0.3148, 0.3109], ["Br", "4a", 0, 0.3555, 0.6746], ["Br", "4a", 0, 0.4919, 0.9196]], "relaxed_in": "r²SCAN+rVV10", "starting_structure": "a calculated one from the Alexandria database"}, "values": {"mean_charges_e": {"K": 0.85, "Li": 0.9, "Pb": 1.18, "Br": -0.76}, "charges_of_unlike_sites_e": {"Br1": -0.8, "Br2": -0.68, "Br3": -0.72, "Br4": -0.73, "Br5": -0.85}, "mean_basin_volumes_Å3": {"K": 21.7, "Li": 3.9, "Pb": 25.3, "Br": 41.5}}, "ground_state": {"method": "r²SCAN+rVV10", "program": "our DFT code", "energy_above_hull_meV_per_atom": 9, "magnetic_order": "none"}, "notes_on_the_results": {"notes": ["The remaining notes are on the crystal's structure and ground state.", "The crystal's relaxation moved far from the starting structure."]}, "run_times": {"this_property": ["Our DFT code, r²SCAN+rVV10 single point with Bader charges (18 atoms, 80 k-points): 10 s on 16 vCPUs (AMD EPYC)."]}}